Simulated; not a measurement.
{"formula": "CrCo", "space_group": "Cm", "property": "orbital make-up of the electronic states", "method": {"name": "r²SCAN, with Löwdin's projections of the states", "program": "our DFT code", "known_error": "In our tests on 61 crystals, our DFT code and VASP agreed within 0.05 eV on a centre and 1 point on a share nine times in ten, but another choice of orbitals often changes a share by 10 to 60% of itself, and typically moves a centre by 0.1 eV, or by 0.3 for an early metal's d and 0.7 for a metal's p."}, "notes": ["Our DFT code projects the states on free atoms' orbitals, made orthogonal by Löwdin's method, and our own script averages over energy, so counts and shares are approximate.", "A shell's centre is the mean energy of the middle 80% of its filled states, over all its element's atoms, and its marks are the means around their 10% and 90% points. Its count includes its share of the bonds, so a formally empty shell has one too.", "Energies are from the Fermi level, and states are counted down to −12 eV, or −17 for Cr 3d. A shell may have gaps between its marks, so its centre is a mean and needn't be a level. Weight in a distant band can pull a mark far out, and the centre too.", "Densities of states are of both spins, and are converged to about 5%, except beside narrow peaks and in dips. Those at the Fermi level are averaged over about 0.1 eV, so beside a steep edge they take in its tail.", "The rest of the states lies in shells that aren't named, such as most elements' outer s, or in no orbital, as between the atoms. Most metals' empty p shells aren't projected on, so their neighbours' counts and shares take in part of that weight.", "The remaining notes are on the crystal's structure and ground state.", "r²SCAN puts the magnetic metals Cr, Fe and Co too low in energy beside many of their compounds, so one that has been made can seem unstable, most of all where that element is among its competing phases.", "r²SCAN can give a metal moments that are too large, or that the real one lacks, and can choose the wrong order."], "caution": "The crystal's structure or ground state is in some doubt; see the notes after the results.", "values": {"filled_shells": {"Cr 3d": {"electrons_per_atom": 5.2, "centre_eV": -2.14, "lower_mark_eV": -4.3, "upper_mark_eV": -0.5}, "Co 3d": {"electrons_per_atom": 7.7, "centre_eV": -2.73, "lower_mark_eV": -4.6, "upper_mark_eV": -0.9}}, "states_at_the_fermi_level_per_eV_per_atom": 1.11, "mean_states_per_eV_per_atom_in_ranges_from_the_fermi_level": {"−1.5 to 0 eV": 1.18, "−0.3 to 0 eV": 1.01, "0 to 0.3 eV": 1.05, "0 to 1.5 eV": 1.01}, "shares_at_the_fermi_level_percent": {"Co 3d": 46, "Cr 3d": 45, "the rest": 9}, "states_at_the_fermi_level_per_eV_per_atom_of_its_element": {"Cr 3d": 0.99, "Co 3d": 1.02}}, "structure": {"cell": {"a": 9.063, "b": 2.873, "c": 5.687, "beta": 108.55}, "sites": [["Cr", "2a", 0, 0, 0], ["Cr", "2a", -0.0061, 0, 0.4965], ["Cr", "2a", 0.3357, 0, 0.17], ["Co", "2a", 0.3262, 0, 0.6651], ["Co", "2a", 0.6671, 0, 0.3391], ["Co", "2a", 0.6692, 0, 0.8303]], "relaxed_in": "r²SCAN", "starting_structure": "a calculated one from the Alexandria database"}, "ground_state": {"method": "r²SCAN", "program": "our DFT code", "energy_above_hull_meV_per_atom": 240, "magnetic_order": "ferrimagnetic"}, "notes_on_the_results": {"notes": ["Within 1.5 eV of the Fermi level the density of states, per eV and atom and averaged over about 0.1 eV, is highest (1.77) at the lower end of that range. Within 1.5 eV of the Fermi level it is lowest (0.58) at +0.85 eV.", "The remaining notes are on the crystal's structure and ground state.", "The crystal's relaxation moved far from the starting structure.", "Another structure of this formula, one from the Materials Project in space group Pm-3m, lies 60 meV per atom below the crystal.", "Against the structure on which the magnetic orders were first compared, the lowest one's relaxation strains the crystal by up to 2.5% and shifts atoms by up to 0.05 Å."]}, "run_times": {"this_property": ["Our DFT code, r²SCAN single point with density of states (6 atoms, 1,183 k-points, 6,912-point k-mesh for the density of states, spin-polarised): 4.8 min on 16 vCPUs (Intel Xeon)."]}}